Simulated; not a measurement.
{"formula": "Ta4Nb5Ru", "space_group": "P4/mmm", "property": "plasma frequency and Fermi velocity", "method": {"name": "r²SCAN", "program": "The DFT code and BoltzTraP2 26.3.1", "known_error": "In our tests on 28 metals, its plasma frequencies missed the measured ones by 13% in the median and were mostly too high, most of all in the magnets Fe and FeSn, at 1.7 and 2.6 times the measured."}, "notes": ["BoltzTraP2 interpolated the bands from 795 irreducible k-points. The sums over the Fermi surface are at 300 K, without spin–orbit coupling. The plasma frequency is Drude's, unscreened. All electrons are taken to have one mean free path λ, which isn't calculated. Correlations that make electrons heavier are left out."], "structure": {"cell": {"a": 3.258, "c": 16.524}, "sites": [["Ta", "2g", 0, 0, 0.1019], ["Ta", "2g", 0, 0, 0.3039], ["Nb", "1c", 0.5, 0.5, 0], ["Nb", "2h", 0.5, 0.5, 0.2044], ["Nb", "2h", 0.5, 0.5, 0.4057], ["Ru", "1b", 0, 0, 0.5]], "relaxed_in": "r²SCAN", "starting_structure": "a calculated one from the Alexandria database"}, "values": {"plasma_frequency_eV": 6.46, "rms_fermi_velocity_1e5_m_per_s": 5.23, "resistivity_times_mean_free_path_1e-16_ohm_m2": 6.65, "lowest_plasma_frequency_eV": 4.21, "highest_plasma_frequency_eV": 7.32, "resistivity_times_mean_free_path_along_best_axis_1e-16_ohm_m2": 5.17, "resistivity_times_mean_free_path_along_worst_axis_1e-16_ohm_m2": 15.4}, "ground_state": {"method": "r²SCAN", "program": "dft", "energy_above_hull_meV_per_atom": 60, "magnetic_order": "none"}, "notes_on_the_results": {"notes": ["The plasma frequency is 7.32 eV in the ab plane and 4.21 along c, with a root mean square of 6.46. On their own k-mesh, these sums have 1.02 states per eV and atom at the Fermi level.", "The resistivity times λ is 5.17 × 10⁻¹⁶ Ω m² in the ab plane and 15.4 along c, with a harmonic mean of 6.65."]}, "run_times": {"this_property": ["r²SCAN single point with band energies (10 atoms, 288 k-points, bands at 56 k-points): 32 s on 4 vCPUs (AMD EPYC).", "r²SCAN single point with band energies, 6 runs (10 atoms, 288 k-points): from 11 s (bands at 128 k-points) to 24 s (bands at 320 k-points) on 16 vCPUs (AMD EPYC), summing to 2.0 min.", "BoltzTraP2, band interpolation and Boltzmann transport, 4 runs (10 atoms, 13 bands): from 5 s (56 irreducible k-points) to 12 s (795 irreducible k-points) on 4 vCPUs (AMD EPYC), summing to 30 s.", "Together these used 36 vCPU-minutes."]}}